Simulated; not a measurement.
{"formula": "ZrV2P", "space_group": "Cmcm", "property": "relaxed structure and formation energy", "method": {"name": "r²SCAN", "program": "dft", "known_error": "On compounds other than oxides and halides in our tests, it missed measured formation enthalpies by 0.06 eV per atom and volumes by 1.6% on average. Its competing phases and elements may have used any of our builds. Put on one zero, their energies agreed within 0.13 meV per atom in nine of ten, but about one magnetic run in fifty ended in another state."}, "notes": ["A learned potential took the relaxation's first steps, and DFT finished it. No distortion of lower symmetry was looked for, except any that an order of spins or orbitals brings, so the crystal may be unstable against one.", "The hull is built from a list of measured and predicted phases of these elements, in the same method. Most of those were relaxed by a learned potential and then loosely by DFT, which in a few left the potential's cell as it was.", "In our tests the cohesive energies of 22 transition metals missed by 0.4 eV per atom on average, and a compound carries its elements' errors in proportion.", "The states at the Fermi level are averaged over about 0.1 eV.", "The formation energy is relative to ω-Zr (lower in r²SCAN than its usual form), bcc V and black P (measured enthalpies usually start from red P or else from white P, which lies higher).", "Our list of phases has no other structure of this formula, so none was compared."], "structure": {"cell": {"a": 3.38, "b": 9.637, "c": 7.447}, "sites": [["Zr", "4c", 0, 0.0391, 0.25], ["V", "8f", 0, 0.3423, 0.0524], ["P", "4c", 0, 0.7553, 0.25]], "relaxed_in": "r²SCAN", "before_relaxation": {"source": "a guess, made by putting other elements into a known structure and scaling its cell", "space_group": "Cmcm", "cell": {"a": 3.356, "b": 9.447, "c": 7.609}, "sites": [["Zr", "4c", 0, 0.0435, 0.25], ["V", "8f", 0, 0.3535, 0.0533], ["P", "4c", 0, 0.7555, 0.25]]}}, "values": {"formation_energy_eV_per_atom": -0.868, "energy_above_hull_meV_per_atom": 45, "cohesive_energy_eV_per_atom": 5.47, "band_gap_eV": 0.0, "states_at_fermi_level_per_eV_per_atom": 0.46, "unenhanced_sommerfeld_coefficient_mJ_per_K2_per_mol_of_atoms": 1.08, "density_g_per_cm3": 6.13, "volume_Å3_per_atom": 15.16, "magnetic_order": "none", "dimensions_of_bonding": 3, "is_polar": false, "nearest_neighbours_Å": {"V–P": 2.39, "Zr–P": 2.68}, "neighbours": {"Zr": "3 P (2 at 2.68 and 1 at 2.73 Å), 10 V (4 at 2.94, 4 at 3.04 and 2 at 3.27 Å) and 4 Zr (2 at 3.38 and 2 at 3.80 Å)", "V": "3 P (2 at 2.39 and 1 at 2.44 Å), 4 V (2 at 2.57, 1 at 2.94 and 1 at 3.14 Å) and 5 Zr (2 at 2.94, 2 at 3.04 and 1 at 3.27 Å)", "P": "6 V (4 at 2.39 and 2 at 2.44 Å) and 3 Zr (2 at 2.68 and 1 at 2.73 Å)"}, "lowest_mixture_of_other_formulas": [{"formula": "ZrVP", "space_group": "Pnma", "share_of_atoms": 0.75, "formation_energy_eV_per_atom": -1.218, "structure_is_from": "the Materials Project"}, {"formula": "V", "share_of_atoms": 0.25}], "energy_above_that_mixture_meV_per_atom": 45}, "notes_on_the_results": {"notes": ["Through its 3 P, Zr shares edges with 2 V, and corners with 6 Zr (Zr–P–Zr 78 to 141°) and 14 V. Through its 3 P, V shares edges with 1 Zr and 3 V, and corners with 7 Zr and 9 V (V–P–V 90 to 139°).", "No lower state came from starting with parallel or opposed spins."]}, "run_times": {"relaxation_and_ground_state": ["The learned potential PET-OMat, first guess at the structure, which DFT may not use (8 atoms): 10 s on 4 vCPUs (AMD EPYC).", "r²SCAN single point, 7 runs (8 atoms): from 10 s (80 k-points, spin-polarised) to 31 s (400 k-points, spin-polarised, light settings) on 4 vCPUs (AMD EPYC), summing to 2.2 min.", "r²SCAN single point, 3 runs (spin-polarised, light settings): from 8 s (8 atoms, 400 k-points) to 18 s (16 atoms, 200 k-points) on 16 vCPUs (AMD EPYC), summing to 35 s.", "r²SCAN relaxation (8 atoms, 324 k-points, 7 steps): 12 s on 16 vCPUs (AMD EPYC).", "r²SCAN single point with band energies (8 atoms, 400 k-points, bands at 318 k-points): 9 s on 16 vCPUs (AMD EPYC).", "Together these used 25 vCPU-minutes."]}}